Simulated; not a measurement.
{"formula": "CeCrS3", "space_group": "Pnma", "property": "a calculation that gave no result", "of": {"calculation": "an absorption spectrum", "settings": {"gap": "HSE06", "wavelength": 589, "thickness": 500}}, "method": {"name": "an absorption spectrum, for the crystal as relaxed in r²SCAN", "program": "dft"}, "notes": ["The remaining notes are on the crystal's structure and ground state.", "The measured crystal that matches it was made under high pressure, and may be only metastable at normal pressure.", "r²SCAN leaves the 4f electron of trivalent Ce at the Fermi level, which can make an insulator a metal. A partly filled 4f shell has several states in r²SCAN, and a calculation can end in one that is up to 0.1 eV per atom above the lowest.", "Beside the open 4f shell of trivalent Ce, Eu or Yb, the gap in r²SCAN usually opens at the 4f levels, and was 4 to 8 times too narrow in our tests on five oxides.", "r²SCAN can choose the wrong magnetic order, or give one to a crystal that really has none."], "structure": {"cell": {"a": 7.794, "b": 3.782, "c": 13.158}, "sites": [["Ce", "4c", 0.0878, 0.25, 0.1709], ["Cr", "4c", 0.3447, 0.25, 0.9478], ["S", "4c", 0.1966, 0.25, 0.789], ["S", "4c", 0.3355, 0.25, 0.505], ["S", "4c", 0.4834, 0.25, 0.1087]], "relaxed_in": "r²SCAN", "starting_structure": "a calculated one from the Materials Project"}, "ground_state": {"method": "r²SCAN", "program": "dft", "energy_above_hull_meV_per_atom": 0, "magnetic_order": "ferrimagnetic"}, "notes_on_the_results": {"notes": ["The electrons settled in another state when the spectrum was calculated."]}, "run_times": {"this_calculation": ["r²SCAN single point with independent-particle optics, with its SCF unconverged, 2 runs (20 atoms, 108 k-points, 144 empty bands, spin-polarised): 11 to 23 min each on 16 vCPUs (AMD EPYC).", "r²SCAN single point with independent-particle optics (20 atoms, 108 k-points, 144 empty bands, k·p interpolation between the k-points, spin-polarised): 54 min on 32 vCPUs (Intel Xeon).", "Together these used 38 vCPU-hours."]}}